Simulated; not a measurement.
{"formula": "NbFeRuGa", "space_group": "F-43m", "property": "a calculation that gave no result", "of": {"calculation": "the electrons' response", "settings": {"functional": "hse06"}}, "method": {"name": "the electrons' response in HSE06, for the crystal as relaxed in r²SCAN", "program": "dft"}, "notes": ["The remaining notes are on the crystal's structure and ground state.", "r²SCAN puts the magnetic metals Cr, Fe and Co too low in energy beside many of their compounds, so one that has been made can seem unstable, most of all where that element is among its competing phases.", "r²SCAN can choose the wrong magnetic order, or give one to a crystal that really has none."], "caution": "The crystal's structure or ground state is in some doubt; see the notes after the results.", "structure": {"cell": {"a": 6.042}, "sites": [["Nb", "4a", 0, 0, 0], ["Fe", "4c", 0.25, 0.25, 0.25], ["Ru", "4d", 0.75, 0.75, 0.75], ["Ga", "4b", 0.5, 0.5, 0.5]], "relaxed_in": "r²SCAN", "starting_structure": "a calculated one from the Open Quantum Materials Database"}, "ground_state": {"method": "r²SCAN", "program": "dft", "energy_above_hull_meV_per_atom": 98, "magnetic_order": "antiferromagnetic"}, "notes_on_the_results": {"notes": ["The electrons settled in another magnetic state.", "The remaining notes are on the crystal's structure and ground state.", "Calculated moments can open a gap as narrow as this crystal's in one that is really a metal, as r²SCAN's do in TaSe₂, though a real gap may also be wider."]}, "run_times": {"this_calculation": ["HSE06 single point (8 atoms, 108 k-points, spin-polarised): 43 s on 16 vCPUs (Intel Xeon).", "HSE06 DFPT permittivity and Born charges with their ground state (8 atoms, 108 k-points, 864-point k-mesh for the field's response in a reduced basis, 2,048-point k-mesh for the sum of the electric susceptibility, 3×3×3 k-mesh for the exact exchange in that response, spin-polarised): 22 min on 32 vCPUs (Intel Xeon).", "Together these used 12 vCPU-hours."]}}